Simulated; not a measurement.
{"series": "Capture at the levels of Cu_Ti in tetragonal SrTiO₃", "what_changes": "the charge", "about": "These values are gathered from the members' own records, and the series may have further members that aren't given here. A pair of members is compared in the methods that have both. The methods disagree on it if two put it in opposite orders, each by more than any stated margin, and it's otherwise too close to tell if one is within that margin. Signs are counted likewise. A percentage is null where the mean size is within the margin. Agreement between methods doesn't show that they're right.", "quantities": [{"quantity": "the level above the valence band, in eV", "methods_and_checks": ["DFT, in supercells of 120 to 224 sites, with the screened hybrid HSE06, r²SCAN with 1/ε∞ of exact exchange (DD-r²SCAN), the middle-range hybrid HISS and plain r²SCAN. Each has its own band edges and its own curves, along the line between the two charges' minima. A small v is a vacancy. HSE06's levels passed their lab check, missing 55 measured ones, mostly in Si, Ge and GaN, by 0.13 eV on average (10% of the gap), while HISS's and r²SCAN's failed it. HSE06's differences within a host missed by 0.14 eV, nearly their own mean size, its only three in oxides were about 0.4 eV too shallow, and no gate oxide or silicon nitride was checked."], "members": [{"member": "(+2/+1)", "note": "Its own record has further notes.", "HSE06": 0.44, "DD-r²SCAN": 0.65, "HISS": 0.8}, {"member": "(+1/0)", "note": "Its own record has further notes.", "HSE06": 0.62, "DD-r²SCAN": 0.83, "HISS": 0.8}, {"member": "(-1/-2)", "note": "Its own record has further notes.", "HSE06": 1.24, "DD-r²SCAN": 1.62, "HISS": 1.39, "r²SCAN": 1.2}]}, {"quantity": "the mean of the two charges' relaxation energies, in eV", "methods_and_checks": ["DFT, in supercells of 120 to 224 sites, with the screened hybrid HSE06, r²SCAN with 1/ε∞ of exact exchange (DD-r²SCAN), the middle-range hybrid HISS and plain r²SCAN. Each has its own band edges and its own curves, along the line between the two charges' minima. A small v is a vacancy. These missed their lab check: 20 in HSE06, mostly in GaN, were too large by 0.17 eV on average (53% of their mean), as an offset and not a factor, though changes within a host were good to 28%."], "members": [{"member": "(+2/+1)", "note": "Its own record has further notes. HSE06's and DD-r²SCAN's rest on an extended curve.", "HSE06": 1.33, "DD-r²SCAN": 1.31, "HISS": 1.38}, {"member": "(+1/0)", "note": "Its own record has further notes.", "HSE06": 1.26, "DD-r²SCAN": 1.25, "HISS": 1.44, "r²SCAN": 0.96}, {"member": "(-1/-2)", "note": "Its own record has further notes.", "HSE06": 0.98, "DD-r²SCAN": 0.99, "HISS": 1.07, "r²SCAN": 0.82}], "agreement": {"margin": 0.03, "all methods": {"on_each_member's_sign": {"agree": 3, "disagree": 0}}, "DD-r²SCAN against HSE06": {"on_each_member's_sign": {"agree": 3, "disagree": 0}, "on_each_pair's_order": {"agree": 3, "disagree": 0}, "mean_difference": -0.00667, "mean_absolute_difference_as_percent_of_the_mean_size": 1.1, "mean_absolute_difference_in_changes_between_members_as_percent_of_their_mean_size": 8.6}, "HISS against HSE06": {"on_each_member's_sign": {"agree": 3, "disagree": 0}, "mean_difference": 0.107, "mean_absolute_difference_as_percent_of_the_mean_size": 9.0, "mean_absolute_difference_in_changes_between_members_as_percent_of_their_mean_size": 37.1}, "r²SCAN against HSE06": {"on_each_member's_sign": {"disagree": 0}, "on_each_pair's_order": {"disagree": 0}, "mean_difference": -0.23, "mean_absolute_difference_as_percent_of_the_mean_size": 20.5, "mean_absolute_difference_in_changes_between_members_as_percent_of_their_mean_size": 50.0}}}, {"quantity": "the classical barrier to capturing an electron, in eV, where the level is in the gap and the curves give one under 2.5", "methods_and_checks": ["DFT, in supercells of 120 to 224 sites, with the screened hybrid HSE06, r²SCAN with 1/ε∞ of exact exchange (DD-r²SCAN), the middle-range hybrid HISS and plain r²SCAN. Each has its own band edges and its own curves, along the line between the two charges' minima. A small v is a vacancy. These missed their lab check: half of 16 in HSE06 were 0.12 to 2.3 eV where the measured activation energy is under 0.09, so a high one doesn't show that the real capture is slow."], "members": [{"member": "(+2/+1)", "note": "Its own record has further notes. HSE06's rests on an extended curve."}, {"member": "(+1/0)", "note": "Its own record has further notes."}, {"member": "(-1/-2)", "note": "Its own record has further notes. HSE06's, DD-r²SCAN's, HISS's and r²SCAN's rest on an extended curve.", "r²SCAN": 0.02}]}, {"quantity": "the classical barrier to capturing a hole, in eV, where the level is in the gap and the curves give one under 2.5", "methods_and_checks": ["DFT, in supercells of 120 to 224 sites, with the screened hybrid HSE06, r²SCAN with 1/ε∞ of exact exchange (DD-r²SCAN), the middle-range hybrid HISS and plain r²SCAN. Each has its own band edges and its own curves, along the line between the two charges' minima. A small v is a vacancy. These missed their lab check: half of 16 in HSE06 were 0.12 to 2.3 eV where the measured activation energy is under 0.09, so a high one doesn't show that the real capture is slow."], "members": [{"member": "(+2/+1)", "note": "Its own record has further notes. DD-r²SCAN's and HISS's rest on an extended curve.", "DD-r²SCAN": 0.06}, {"member": "(+1/0)", "note": "Its own record has further notes.", "HSE06": 0.07, "DD-r²SCAN": 0.03, "HISS": 0.06, "r²SCAN": 0.03}, {"member": "(-1/-2)", "note": "Its own record has further notes.", "HSE06": 0.02, "HISS": 0.03, "r²SCAN": 0.05}]}]}